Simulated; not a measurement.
{"formula": "Sn5F12", "space_group": "P2_1/c", "property": "band gap", "method": {"name": "HSE06, without phonons or spin–orbit coupling, but for the values that name the coupling", "program": "dft"}, "notes": ["HSE06's band edges were sought on its k-mesh, at points where the ground state's bands lie at or near their edges, and where its own levels pointed to a narrower gap. So a place that symmetry doesn't fix is usually taken from those bands, and is only rough.", "The change that spin–orbit coupling makes to the gap is from HSE06 made self-consistent with it.", "Coordinates of k are in the reciprocal axes of the conventional cell."], "values": {"band_gap_eV": 4.6, "gap_type": "indirect", "valence_top_at": "near k = (0.44, 0.04, −0.5)", "conduction_bottom_at": "near k = (0.24, 0.44, −0.47)", "least_direct_gap_eV": 4.65, "least_direct_gap_at": "zone-boundary point k = (0.5, 0.5, −0.5)", "band_gap_with_spin_orbit_eV": 4.58, "least_direct_gap_with_spin_orbit_eV": 4.64}, "structure": {"cell": {"a": 8.947, "b": 7.901, "c": 8.061, "beta": 95.1}, "sites": [["Sn", "2a", 0, 0, 0], ["Sn", "4e", 0.2017, 0.0561, 0.5977], ["Sn", "4e", 0.4096, 0.6285, 0.6722], ["F", "4e", 0.0613, 0.1352, 0.1958], ["F", "4e", 0.1407, 0.6805, 0.5892], ["F", "4e", 0.1709, 0.0984, 0.8884], ["F", "4e", 0.3384, 0.555, 0.8995], ["F", "4e", 0.3546, 0.6175, 0.2352], ["F", "4e", 0.3892, 0.2109, 0.6612]], "relaxed_in": "r²SCAN", "starting_structure": "a guess, made by putting other elements into another crystal's structure, and relaxing or resizing it with learned potentials"}, "ground_state": {"method": "r²SCAN", "program": "dft", "energy_above_hull_meV_per_atom": 8, "band_gap_eV": 3.9, "band_gap_with_spin_orbit_eV": 3.89, "magnetic_order": "none"}, "notes_on_the_results": {"on_the_method": {"known_error": "In our tests on ten ionic halides to which it gave 4 to 6 eV, HSE06 was 1.1 to 2.6 eV narrower than the measured band gap."}}, "run_times": {"this_property": ["HSE06 single point with band energies, 2 runs (34 atoms): 30 s (8 k-points, bands at 3 k-points) and 45 s (12 k-points, bands at 9 k-points) on 16 vCPUs (AMD EPYC).", "HSE06+SOC single point with band energies (34 atoms, 8 k-points, bands at 3 k-points): 2.4 min on 32 vCPUs (AMD EPYC).", "Together these used 97 vCPU-minutes."]}}